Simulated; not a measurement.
{"formula": "CaH2", "space_group": "Pnma", "property": "band gap", "method": {"name": "HSE06, without phonons or spin–orbit coupling, but for the values that name the coupling", "program": "our DFT code"}, "notes": ["HSE06's band edges were sought on its k-mesh, at points where the ground state's bands lie at or near their edges, and where its own levels pointed to a narrower gap. So a place that symmetry doesn't fix is usually taken from those bands, and is only rough.", "Coordinates of k are in the reciprocal axes of the conventional cell."], "caution": "The crystal's structure or ground state is in some doubt; see the notes after the results.", "structure": {"cell": {"a": 5.888, "b": 3.555, "c": 6.759}, "sites": [["Ca", "4c", 0.2392, 0.25, 0.1111], ["H", "4c", 0.3557, 0.25, 0.4278], ["H", "4c", 0.4737, 0.25, 0.8238]], "relaxed_in": "r²SCAN", "starting_structure": "a measured one from the Crystallography Open Database"}, "values": {"band_gap_eV": 4.06, "gap_type": "indirect", "valence_top_at": "near k = (0.33, 0, 0)", "conduction_bottom_at": "near k = (0.43, 0.38, 0)", "least_direct_gap_eV": 4.87, "least_direct_gap_at": "near k = (0.22, 0, 0.33)", "band_gap_with_spin_orbit_eV": 4.06}, "ground_state": {"method": "r²SCAN", "program": "our DFT code", "energy_above_hull_meV_per_atom": 0, "band_gap_eV": 3.51, "magnetic_order": "none"}, "notes_on_the_results": {"notes": ["Spin–orbit coupling doesn't change the gap in r²SCAN on this structure, and so is taken not to change HSE06's.", "The remaining notes are on the crystal's structure and ground state.", "Only estimates put some other structures of this formula higher, so one may still be lower. They rest partly on a stored DFT result in VASP's r²SCAN, shifted by a fit to the scale of our DFT code's r²SCAN, and partly on a structure that a learned potential relaxed, and DFT didn't."], "on_the_method": {"known_error": "In our tests on crystals other than halides to which it gave 4 to 6 eV, HSE06 missed 14 measured band gaps by 0.4 eV on average, nearly always too narrow, and 28 edges of absorption by as much, either way."}}, "run_times": {"this_property": ["Our DFT code, HSE06 single point with band energies (12 atoms, 54 k-points, bands at 8 k-points): 10 s on 16 vCPUs (Intel Xeon).", "Our DFT code, r²SCAN+SOC single point with band energies (12 atoms, 60 k-points, with a search for the band edges over many further k-points): 6 s on 16 vCPUs (AMD EPYC).", "Together these used 4.3 vCPU-minutes.", "Of these, the runs added for a study of the band edges with spin–orbit coupling (methods run: r²SCAN+SOC) used 96 vCPU-seconds.", "A calculation may also rest on runs that weren't added for it."]}}